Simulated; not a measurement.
{"formula": "Cu3Sn", "space_group": "Cmcm", "property": "phonon spectrum", "method": {"name": "harmonic phonons by finite displacements in r²SCAN", "program": "The DFT code for the forces and phonopy 4.13 for the interpolation, with our own scripts for the force constants and sums", "known_error": "In our tests on crystals that r²SCAN makes metals without moments, the entropy at 298 K was typically 2% from the measured one and at worst 13% too low (13 crystals), the highest optical frequency at Γ, without any longitudinal shift, typically 4% and at worst 14% (14), and the zone's boundary wasn't tested."}, "notes": ["The force constants are from frozen waves at 6 distinct wavevectors, on a superlattice that is at least 8 Å across. The softest waves were calculated again with more k-points.", "The electrons are smeared by 0.15 eV, which weakens any anomaly that comes from the Fermi surface.", "On a superlattice under 10 Å across the displacements may be off by 5% or more, since it has few of the long waves on which they rest.", "The sums over the modes are given whether or not the crystal survives to each temperature, and leave out anharmonicity, thermal expansion and the electrons' part.", "The k-points can move a metal's low modes far: in our tests a denser mesh raised one by half in one metal, and made a large imaginary one real in another.", "An instability that the Fermi surface causes between the calculated wavevectors could be missed, as could a weak one to a uniform strain.", "The Debye temperature is that of a Debye spectrum with the same mean frequency, and can lie far from the usual one, which rests on the sound waves.", "The dispersion's lines are in the reciprocal axes of the conventional cell, and run from Γ up to the wave that doubles the primitive cell. A point with * is interpolated, which is least sure for the lowest branches, and can make a real mode imaginary. On a superlattice under 10 Å across, a low mode with * can be off by half or more, as one was in our test of HfVGe. Only the lowest and the highest modes are listed, and … stands for the rest.", "Wavevectors q are in the reciprocal axes of the conventional cell.", "The values leave out spin–orbit coupling.", "The remaining notes are on the crystal's structure and ground state.", "r²SCAN puts grey tin, the reference for Sn, about 0.1 eV per atom too far below white tin, the metal (against the real difference in Mehl et al., arXiv:2010.07168). So a metal's formation energy can be about 0.1 eV too high for each Sn atom, as our fit to measured intermetallics also finds, with a wide scatter. That changes its energy above the hull only where elemental Sn is a competing phase."], "values": {"has_imaginary_modes": false, "highest_frequency_cm-1": 220, "optical_frequencies_at_gamma_cm-1": [27, 27, 33, 33, 47, 47, 52, 52, 59, 60, 68, 69, 80, 81, 81, 82, 83, 86, 86, 86, 87, 90, 96, 98, 99, 100, 101, 101, 103, 103, 103, 106, 107, 108, 108, 110, 110, 110, 112, 114, 114, 115, 116, 117, 118, 119, 119, 120, 120, 120, 122, 124, 126, 127, 127, 131, 131, 132, 134, 134, 135, 137, 139, 139, 140, 145, 146, 147, 149, 153, 155, 156, 156, 156, 156, 157, 158, 159, 162, 164, 164, 167, 167, 168, 170, 173, 173, 174, 174, 175, 175, 176, 177, 177, 177, 177, 178, 178, 178, 180, 180, 182, 185, 186, 189, 190, 191, 193, 194, 196, 196, 200, 208, 209, 217, 217, 220], "frequencies_at_zone_boundary_cm-1": {"q = (1, 0, 0)": [14, 14, 17, 17, 28, 28, 38, 38, 47, 47, 49, 64, 64, 69, 70, 74, 79, 82, 83, 84, 89, 89, 89, 91, 91, 92, 94, 95, 100, 101, 102, 102, 102, 102, 106, 106, 106, 109, 110, 112, 113, 114, 115, 115, 116, 116, 117, 118, 118, 118, 119, 120, 120, 121, 125, 125, 126, 129, 131, 132, 132, 133, 134, 136, 137, 140, 141, 141, 141, 143, 148, 150, 151, 154, 156, 156, 156, 157, 158, 158, 161, 163, 164, 164, 166, 168, 168, 170, 170, 172, 174, 174, 174, 175, 176, 176, 177, 177, 177, 178, 180, 180, 180, 182, 184, 184, 184, 186, 191, 191, 193, 193, 196, 198, 198, 204, 213, 214, 219, 220], "q = (1/2, 1/2, 0)": [42, 54, 54, 56, 56, 57, 58, 59, 62, 67, 67, 68, 69, 70, 74, 75, 79, 80, 80, 81, 83, 83, 84, 87, 87, 89, 89, 89, 91, 91, 92, 95, 100, 103, 106, 110, 111, 111, 112, 112, 112, 114, 115, 118, 119, 119, 120, 120, 121, 122, 122, 124, 124, 125, 126, 126, 126, 128, 128, 131, 132, 133, 135, 136, 137, 140, 143, 144, 147, 147, 149, 150, 151, 151, 153, 154, 154, 156, 156, 157, 160, 160, 160, 163, 164, 165, 165, 166, 166, 167, 168, 169, 169, 170, 171, 174, 174, 175, 175, 176, 178, 178, 180, 180, 181, 182, 182, 183, 183, 184, 192, 193, 197, 197, 200, 201, 203, 205, 205, 206], "q = (1/2, 1/2, 1/2)": [49, 49, 50, 50, 56, 56, 62, 62, 65, 65, 77, 77, 78, 78, 81, 81, 84, 84, 86, 86, 89, 89, 91, 91, 92, 92, 97, 97, 100, 100, 102, 102, 104, 104, 107, 107, 109, 109, 110, 110, 111, 111, 112, 112, 112, 112, 113, 113, 115, 115, 120, 120, 121, 121, 124, 124, 125, 125, 127, 127, 128, 128, 128, 128, 133, 133, 134, 134, 138, 138, 138, 138, 142, 142, 144, 144, 150, 150, 153, 153, 169, 169, 170, 170, 172, 172, 172, 172, 174, 174, 176, 176, 176, 176, 180, 180, 184, 184, 186, 186, 187, 187, 190, 190, 191, 191, 193, 193, 194, 194, 195, 195, 198, 198, 200, 200, 201, 201, 204, 204], "q = (1, 0, 1/2)": [52, 52, 60, 60, 63, 63, 65, 65, 72, 72, 77, 77, 79, 79, 80, 80, 81, 81, 82, 82, 88, 88, 89, 89, 94, 94, 97, 97, 102, 102, 104, 104, 106, 106, 106, 106, 108, 108, 111, 111, 113, 113, 115, 115, 116, 116, 120, 120, 120, 120, 121, 121, 124, 124, 125, 125, 126, 126, 127, 127, 128, 128, 131, 131, 132, 132, 132, 132, 134, 134, 135, 135, 136, 136, 137, 137, 138, 138, 139, 139, 161, 161, 162, 162, 166, 166, 167, 167, 169, 169, 176, 176, 179, 179, 182, 182, 184, 184, 188, 188, 191, 191, 196, 196, 197, 197, 203, 203, 203, 203, 204, 204, 206, 206, 206, 206, 210, 210, 210, 210], "q = (0, 0, 1/2)": [53, 53, 60, 60, 60, 60, 65, 65, 76, 76, 77, 77, 79, 79, 80, 80, 81, 81, 82, 82, 82, 82, 92, 92, 95, 95, 96, 96, 102, 102, 104, 104, 106, 106, 107, 107, 108, 108, 110, 110, 112, 112, 114, 114, 117, 117, 119, 119, 120, 120, 123, 123, 124, 124, 124, 124, 126, 126, 127, 127, 129, 129, 131, 131, 132, 132, 133, 133, 133, 133, 134, 134, 136, 136, 138, 138, 138, 138, 139, 139, 160, 160, 164, 164, 164, 164, 168, 168, 169, 169, 176, 176, 179, 179, 182, 182, 184, 184, 188, 188, 192, 192, 193, 193, 200, 200, 201, 201, 203, 203, 204, 204, 204, 204, 208, 208, 208, 208, 210, 210]}, "dispersion_cm-1": {"(ζ, 0, 0)": {"ζ = 0": [0, 0, 0, 27, 27, 33, 33, 47, 47, 52, 52, 59, 60, 68, 69, 80, 81, "…", 208, 209, 217, 217, 220], "ζ = 1/2*": [42, 54, 55, 55, 56, 57, 58, 59, 62, 66, 68, 68, 68, 72, 72, 77, 77, "…", 202, 203, 205, 205, 206], "ζ = 1": [14, 14, 17, 17, 28, 28, 38, 38, 47, 47, 49, 64, 64, 69, 70, "…", 204, 213, 214, 219, 220]}, "(0, ζ, 0)": {"ζ = 0": [0, 0, 0, 27, 27, 33, 33, 47, 47, 52, 52, 59, 60, 68, 69, 80, 81, "…", 208, 209, 217, 217, 220], "ζ = 1/2*": [7, 9, 14, 21, 25, 33, 40, 41, 43, 49, 54, 60, 65, 66, 70, "…", 206, 211, 215, 219, 220], "ζ = 1": [14, 14, 17, 17, 28, 28, 38, 38, 47, 47, 49, 64, 64, 69, 70, "…", 204, 213, 214, 219, 220]}, "(0, 0, ζ)": {"ζ = 0": [0, 0, 0, 27, 27, 33, 33, 47, 47, 52, 52, 59, 60, 68, 69, 80, 81, "…", 208, 209, 217, 217, 220], "ζ = 1/4*": [36, 39, 45, 47, 50, 50, 50, 50, 57, 57, 65, 69, 69, 73, 76, "…", 205, 205, 207, 207, 210], "ζ = 1/2": [53, 53, 60, 60, 60, 60, 65, 65, 76, 76, 77, 77, 79, 79, 80, 80, 81, 81, 82, 82, 82, 82, 92, 92, 95, 95, 96, 96, 102, 102, "…", 204, 204, 204, 204, 208, 208, 208, 208, 210, 210]}}, "density_of_states": {"bin_width_cm-1": 20, "percent_of_modes": [0, 1, 5, 7, 11, 16, 17, 11, 11, 14, 6, 0]}, "mean_frequency_cm-1": 132, "mean_frequency_by_element_cm-1": {"Cu": 134, "Sn": 127}, "debye_temperature_of_the_mean_frequency_K": 254, "widest_gap_cm-1": 0, "zero_point_energy_meV_per_atom": 24.6, "vibrational_free_energy_meV_per_atom": {"50 K": 24, "100 K": 19, "200 K": -4, "298 K": -39, "600 K": -188, "1000 K": -447}, "vibrational_entropy_J_per_K_mol_atoms": {"50 K": 4.6, "100 K": 14.4, "200 K": 29.0, "298 K": 38.4, "600 K": 55.5, "1000 K": 68.1}, "isochoric_heat_capacity_J_per_K_mol_atoms": {"50 K": 9.4, "100 K": 18.4, "200 K": 23.0, "298 K": 24.0, "600 K": 24.7, "1000 K": 24.9}, "isochoric_specific_heat_at_298_K_J_per_g_K": 0.311, "mean_on_site_force_constant_N_per_m": {"Cu": 74, "Sn": 129}, "rms_displacement_along_one_axis_at_298_K_Å": {"Cu": 0.104, "Sn": 0.086}, "rms_displacement_along_one_axis_at_0_K_Å": {"Cu": 0.048, "Sn": 0.037}, "rms_displacement_by_axis_at_298_K_Å": {"Cu": {"a": 0.108, "b": 0.111, "c": 0.091}, "Sn": {"a": 0.083, "b": 0.087, "c": 0.088}}}, "measured": ["The measured heat capacity is 25.21 J/(K·mol of atoms), at room temperature (quoted by Siewert et al., NIST's database for solder properties, 2002).", "A measured heat capacity is at constant pressure, and so tends to lie above one at constant volume. It also includes any share of the spins and of the conduction electrons.", "Measured on Cu3Sn (phase not stated): heat capacity 101 J/(mol K) (298 K).", "Measured on Cu3Sn (phase not stated): heat capacity 101 J/(mol K), or 25.2 J/(K·mol of atoms) (298 K)."], "structure": {"cell": {"a": 5.496, "b": 47.866, "c": 4.269}, "sites": [["Cu", "4c", 0, 0.0301, 0.25], ["Cu", "4c", 0, 0.1291, 0.25], ["Cu", "4c", 0, 0.2295, 0.25], ["Cu", "4c", 0, 0.3298, 0.25], ["Cu", "4c", 0, 0.4306, 0.25], ["Cu", "8g", 0.2366, 0.9843, 0.25], ["Cu", "8g", 0.2429, 0.5843, 0.25], ["Cu", "8g", 0.2451, 0.6845, 0.25], ["Cu", "8g", 0.2464, 0.7846, 0.25], ["Cu", "8g", 0.2486, 0.8845, 0.25], ["Sn", "4c", 0, 0.534, 0.25], ["Sn", "4c", 0, 0.6345, 0.25], ["Sn", "4c", 0, 0.7346, 0.25], ["Sn", "4c", 0, 0.8344, 0.25], ["Sn", "4c", 0, 0.9335, 0.25]], "relaxed_in": "r²SCAN", "starting_structure": "a measured one from the Crystallography Open Database"}, "ground_state": {"method": "r²SCAN", "program": "dft", "energy_above_hull_meV_per_atom": 31, "magnetic_order": "none"}, "notes_on_the_results": {"notes": ["The zone's boundary is listed only where a wave doubles the cell. The softest mode there has 62% of its kinetic energy on Cu and 38% on Sn, and moves the atoms mostly along a.", "The spectrum has no gap wider than 6 cm⁻¹."]}, "run_times": {"this_property": ["r²SCAN single point, 42 runs (40 atoms): from 82 s (240 k-points) to 24 min (200 k-points) on 16 vCPUs, summing to 8.0 h.", "r²SCAN single point, 146 runs (80 atoms): from 9.6 min (100 k-points) to 55 min (120 k-points) on 32 vCPUs, summing to 39 h.", "phonopy, phonon spectrum and thermal properties from given force constants (40 atoms): 4 s on 4 vCPUs (Intel Xeon).", "phonopy, phonon density of states from given force constants (40 atoms): 2 s on 4 vCPUs (Intel Xeon).", "phonopy, phonon dispersion from given force constants (40 atoms): 2 s on 4 vCPUs (Intel Xeon).", "Together these used 1373 vCPU-hours."]}}